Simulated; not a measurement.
{"formula": "Ti2GeC", "space_group": "P6_3/mmc", "property": "the elastic constants, and the bulk, shear and Young's moduli, in HSE06", "method": {"name": "small strains in HSE06, starting from the crystal as relaxed in HSE06", "program": "dft", "run_in": "HSE06", "as_run": ["The DFT code strained the relaxed crystal in HSE06. Its stresses are corrected for a coarse k-mesh by runs of r²SCAN. r²SCAN has next to no gap there, so a second coarse mesh checks that correction."], "in_general": "The crystal is relaxed in HSE06, with D3 dispersion if its ground state is in HSE06+D3 or has layers, chains or molecules, and strained slightly along each independent direction, in its magnetic order. Each cell's atoms are relaxed on a coarse k-mesh, and r²SCAN's change of stress on a fine one corrects for that, except in magnetic, correlated or nearly gapless insulators. The moduli are Hill's means at 0 K. The DFT code relaxes the crystal and each strained cell's atoms, and gives the stresses. Our own scripts combine them and fit the constants.", "caveats": ["Those differ slightly, which adds to the error of any difference between the runs, and can by itself fail a check."]}, "structure": {"cell": {"a": 3.057, "c": 12.944}, "sites": [["Ti", "4f", "1/3", "2/3", 0.5889], ["Ge", "2c", "1/3", "2/3", 0.25], ["C", "2a", 0, 0, 0]], "relaxed_in": "HSE06", "starting_structure": "a calculated one from the Materials Project"}, "values": {"bulk_modulus_in_HSE06_in_GPa": 173, "shear_modulus_in_HSE06_in_GPa": 120, "Young's_modulus_in_HSE06_in_GPa": 293}, "notes_on_the_results": {"notes": ["The DFT code strained the relaxed crystal in HSE06. Its stresses are corrected for a coarse k-mesh by runs of r²SCAN. r²SCAN has next to no gap there, so a second coarse mesh checks that correction.", "Elastic constants in GPa (atoms relaxed under strains of about 2%, x along a and y in the plane of a and b): C₁₁ = 320, C₁₂ = 89.5, C₁₃ = 105, C₃₃ = 320, C₄₄ = 134.", "A polycrystal, by Hill's mean: bulk modulus 173 GPa, shear modulus 120 GPa, Young's modulus 293 GPa, Poisson's ratio 0.22.", "With 243 k-points on the coarse mesh in place of 128, the bulk and shear moduli are 173 and 122 GPa, and single strains' stiffnesses move by up to 4%.", "Held at HSE06's lattice and not its own, and with its atoms relaxed, r²SCAN gives a bulk modulus of 177 GPa and a shear modulus of 119 GPa."], "on_the_method": {"caveats": ["With 243 k-points on the coarse mesh in place of 128, the bulk and shear moduli are 173 and 122 GPa, and single strains' stiffnesses move by up to 4%."]}}, "run_times": {"this_calculation": ["r²SCAN relaxation in a fixed cell for the elastic constants, 5 runs (8 atoms, 2,904 k-points): from 12 s (3 steps) to 1.7 min (5 steps) on 16 vCPUs (AMD EPYC), summing to 4.0 min.", "HSE06 relaxation in a fixed cell for the elastic constants, 4 runs (8 atoms, 128 k-points): from 60 s (3 steps) to 1.8 min (4 steps) on 16 vCPUs, summing to 5.1 min.", "r²SCAN single point for the elastic constants, 8 runs (8 atoms): from 6 s (128 k-points) to 14 s (243 k-points) on 4 vCPUs (AMD EPYC), summing to 75 s.", "r²SCAN single point for the elastic constants, 2 runs (8 atoms, 2,904 k-points): 15 to 16 s each on 4 vCPUs (AMD EPYC).", "r²SCAN single point for the elastic constants, 2 runs (8 atoms, 2,904 k-points): 12 to 17 s each on 16 vCPUs (AMD EPYC).", "HSE06 single point for the elastic constants, 4 runs (8 atoms, 243 k-points): 69 s to 1.9 min each on 16 vCPUs, summing to 6.3 min.", "Together these used 4.4 vCPU-hours."]}}